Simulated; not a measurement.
{"formula": "PdAs", "space_group": "P6_3/mmc", "property": "Bader charges", "method": {"name": "r²SCAN, with Bader's analysis of the density", "program": "our DFT code", "known_error": "In our tests on over 100 crystals, our DFT code's and VASP's mean charges of an element differed by 0.01 e in the median, and by about 0.3 e at most, in perchlorates, where our DFT code's match a calculation with all the electrons."}, "notes": ["A Bader charge is not an oxidation state: in a salt it's usually smaller, and in an alloy it also counts how the atoms share the space.", "Our own script averages the atoms' charges, and gives any maximum of the density on a bond between two like atoms of a non-metal or metalloid to those atoms.", "Electrons between the atoms, as in an electride, count as an atom's unless the density has a maximum there."], "caution": "The crystal's structure or ground state is in some doubt; see the notes after the results.", "structure": {"cell": {"a": 3.779, "c": 5.637}, "sites": [["Pd", "2a", 0, 0, 0], ["As", "2c", "1/3", "2/3", 0.25]], "relaxed_in": "r²SCAN", "starting_structure": "a calculated one from the Alexandria database"}, "values": {"mean_charges_e": {"Pd": -0.06, "As": 0.06}, "mean_basin_volumes_Å3": {"Pd": 16.5, "As": 18.4}}, "ground_state": {"method": "r²SCAN", "program": "our DFT code", "energy_above_hull_meV_per_atom": 67, "magnetic_order": "none"}, "notes_on_the_results": {"notes": ["The remaining notes are on the crystal's structure and ground state.", "Another structure of this formula, one built by analogy with a form of NiAs, in space group Cmc2_1, lies 15 meV per atom below the crystal."]}, "run_times": {"this_property": ["Our DFT code, r²SCAN single point with Bader charges (4 atoms, 3,600 k-points): 32 s on 4 vCPUs (Intel Xeon)."]}}